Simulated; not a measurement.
{"formula": "CoS", "space_group": "P4/m", "property": "band gap", "method": {"name": "HSE06, without phonons or spin–orbit coupling", "program": "dft", "known_error": "In our tests on 44 magnetic insulators of 3d metals, HSE06 missed the measured gap, mostly an edge of absorption, by 0.7 eV on average, and was usually too wide."}, "notes": ["Whether the gap is direct is judged in the zone of the magnetic cell, which is twice as large as the crystal's primitive cell and folds its bands.", "HSE06 can open a false gap in a magnetic chalcogenide, pnictide or intermetallic compound of V, Cr, Fe, Co or Ni that is really a metal, or make a real gap far too wide: in one of our tests three times the measured one.", "Excitations within a partly filled d shell can absorb light far below this gap.", "The remaining notes are on the crystal's structure and ground state.", "r²SCAN's large moments can open a gap in a chalcogenide or pnictide of Fe, Co or Ni that is really a metal, as FeSe is, though a real gap may also be over twice as wide.", "r²SCAN can choose the wrong magnetic order, or give one to a crystal that really has none."], "caution": "The crystal's structure or ground state is in some doubt; see the notes after the results.", "structure": {"cell": {"a": 9.886, "c": 3.701}, "sites": [["Co", "4j", 0.0714, 0.3827, 0], ["Co", "4k", 0.1174, 0.714, 0.5], ["S", "4j", 0.1619, 0.59, 0], ["S", "4k", 0.1106, 0.2594, 0.5]], "relaxed_in": "r²SCAN", "starting_structure": "a calculated one from the Alexandria database"}, "values": {"band_gap_eV": 2.54, "gap_type": "direct", "least_direct_gap_eV": 2.54}, "ground_state": {"method": "r²SCAN", "program": "dft", "energy_above_hull_meV_per_atom": 147, "band_gap_eV": 0.61, "magnetic_order": "antiferromagnetic"}, "notes_on_the_results": {"notes": ["The remaining notes are on the crystal's structure and ground state.", "The crystal lies 147 meV per atom above another structure of this formula, one from our own calculations in space group F-43m.", "Another structure of this formula, one from the Materials Project in space group P6_3/mmc, lies 8 meV per atom below the crystal.", "In its magnetic order, a distortion shifts atoms by up to 0.04 Å, which is averaged out in the structure that is given."]}, "run_times": {"this_property": ["HSE06 single point with band energies (32 atoms, 3×3×3 k-mesh, bands at 3 k-points, spin-polarised): 4.0 min on 32 vCPUs (Intel Xeon)."]}}